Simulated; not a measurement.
{"formula": "Ca2CuIrN2", "space_group": "Pmmm", "property": "relaxed structure and formation energy", "method": {"name": "r²SCAN", "program": "dft", "known_error": "On compounds other than oxides and halides in our tests, it missed measured formation enthalpies by 0.06 eV per atom and volumes by 1.6% on average. Its competing phases and elements may have used one too. Put on one zero, their energies agreed within 0.13 meV per atom in nine of ten, but about one magnetic run in fifty ended in another state."}, "notes": ["A learned potential took the relaxation's first steps, and DFT finished it. No distortion of lower symmetry was looked for, except any that an order of spins or orbitals brings, so the crystal may be unstable against one.", "The values with spin–orbit coupling rest on a further run, with no atom moved. All the others leave it out.", "The hull is built from a list of measured and predicted phases of these elements, in the same method. Most of those were relaxed by a learned potential and then loosely by DFT, which in a few left the potential's cell as it was.", "In our tests the cohesive energies of 22 transition metals missed by 0.4 eV per atom on average, and a compound carries its elements' errors in proportion.", "The states at the Fermi level are averaged over about 0.1 eV.", "A label such as N1 counts that element's sites, in the structure's order.", "The formation energy is relative to fcc Ca, fcc Cu, fcc Ir and N₂ molecules.", "Our list of phases has no other structure of this formula, so none was compared."], "structure": {"cell": {"a": 3.693, "b": 3.696, "c": 7.009}, "sites": [["Ca", "2q", 0, 0, 0.2427], ["Cu", "1f", 0.5, 0.5, 0], ["Ir", "1h", 0.5, 0.5, 0.5], ["N", "1b", 0.5, 0, 0], ["N", "1g", 0, 0.5, 0.5]], "relaxed_in": "r²SCAN", "before_relaxation": {"source": "a calculated one from the Open Quantum Materials Database", "space_group": "Pmmm", "cell": {"a": 3.718, "b": 3.719, "c": 6.998}, "sites": [["Ca", "2q", 0, 0, 0.2438], ["Cu", "1f", 0.5, 0.5, 0], ["Ir", "1h", 0.5, 0.5, 0.5], ["N", "1b", 0.5, 0, 0], ["N", "1g", 0, 0.5, 0.5]]}}, "values": {"formation_energy_eV_per_atom": -0.699, "energy_above_hull_meV_per_atom": 7, "cohesive_energy_eV_per_atom": 4.83, "band_gap_eV": 0.0, "states_at_fermi_level_per_eV_per_atom": 0.22, "unenhanced_sommerfeld_coefficient_mJ_per_K2_per_mol_of_atoms": 0.52, "density_g_per_cm3": 6.32, "volume_Å3_per_atom": 15.94, "magnetic_order": "none", "formation_energy_with_spin_orbit_eV_per_atom": -0.694, "band_gap_with_spin_orbit_eV": 0.0, "states_at_fermi_level_with_spin_orbit_per_eV_per_atom": 0.26, "dimensions_of_bonding": 3, "is_polar": false, "nearest_neighbours_Å": {"Cu–N": 1.85, "Ir–N": 1.85, "Ca–N": 2.51}, "neighbours": {"Ca": "4 N (2 at 2.51 and 2 at 2.58 Å), 4 Cu at 3.12 Å and 4 Ir at 3.17 Å [CaN₄ tetrahedron, angles 91 to 118°]", "Cu": "2 N at 1.85 Å (180° apart) and 8 Ca at 3.12 Å", "Ir": "2 N at 1.85 Å (180° apart) and 8 Ca at 3.17 Å", "N1": "2 Cu at 1.85 Å (180° apart) and 4 Ca at 2.51 Å [NCu₂Ca₄ octahedron, angles 85 to 95°]", "N2": "2 Ir at 1.85 Å (180° apart) and 4 Ca at 2.58 Å [NIr₂Ca₄ octahedron, uneven bonds]"}, "shortest_distances_of_other_pairs_Å": {"Ca–Ca": 3.4, "Cu–Ir": 3.5, "Cu–Cu": 3.69, "Ir–Ir": 3.69}, "lowest_mixture_of_other_formulas": [{"formula": "CaCuN", "space_group": "P4_2/mmc", "share_of_atoms": 0.5, "formation_energy_eV_per_atom": -0.658, "structure_is_from": "Alexandria"}, {"formula": "CaIrN", "space_group": "P4_2/mmc", "share_of_atoms": 0.5, "formation_energy_eV_per_atom": -0.755, "structure_is_from": "OQMD"}], "energy_above_that_mixture_meV_per_atom": 7}, "notes_on_the_results": {"notes": ["Through its 4 N, Ca shares edges with 2 Ca, and corners with 8 Ca (Ca–N–Ca 91 to 180°). That count leaves out Cu and Ir.", "No lower state came from starting with parallel spins."]}, "run_times": {"relaxation_and_ground_state": ["The learned potential PET-MAD, first guess at the structure, which DFT may not use (6 atoms): 10 s on 4 vCPUs (AMD EPYC).", "r²SCAN single point, 5 runs (6 atoms): from 7 s (336 k-points, light settings) to 16 s (900 k-points) on 4 vCPUs (AMD EPYC), summing to 58 s.", "r²SCAN relaxation (6 atoms, 392 k-points, 5 steps): 20 s on 4 vCPUs (AMD EPYC).", "r²SCAN relaxation (6 atoms, 900 k-points, 5 steps): 9 s on 16 vCPUs (AMD EPYC).", "r²SCAN single point with band energies (6 atoms, 448 k-points, bands at 390 k-points): 7 s on 16 vCPUs (AMD EPYC).", "r²SCAN single point with density of states (6 atoms, 216 k-points, 1,728-point k-mesh for the density of states): 17 s on 4 vCPUs (AMD EPYC).", "r²SCAN+SOC single point with density of states (6 atoms, 216 k-points, 1,728-point k-mesh for the density of states): 22 s on 16 vCPUs (AMD EPYC).", "Together these used 17 vCPU-minutes."]}}